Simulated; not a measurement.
{"formula": "SrPa2Cl11", "space_group": "I4/mcm", "property": "Bader charges", "method": {"name": "r²SCAN+rVV10, with Bader's analysis of the density", "program": "our DFT code", "known_error": "In our tests on over 100 crystals, our DFT code's and VASP's mean charges of an element differed by 0.01 e in the median, and by about 0.3 e at most, in perchlorates, where our DFT code's match a calculation with all the electrons."}, "notes": ["Sites are numbered by element in the order of the structure's list, and are given only where an element's atoms differ by 0.05 e or more.", "A Bader charge is not an oxidation state: in a salt it's usually smaller, and in an alloy it also counts how the atoms share the space.", "Our own script averages the atoms' charges, and gives any maximum of the density on a bond between two like atoms of a non-metal or metalloid to those atoms.", "Electrons between the atoms, as in an electride, count as an atom's unless the density has a maximum there.", "The values leave out spin–orbit coupling.", "The remaining notes are on the crystal's structure and ground state.", "Few compounds of Pa have been made, so a missing competing phase is likelier than usual.", "A partly filled 5f shell has several states in r²SCAN, and a calculation can end in one that is up to 0.1 eV per atom above the lowest, with another gap and another ranking of the magnetic orders.", "r²SCAN+rVV10 can give a metal moments that are too large, or that the real one lacks, and can choose the wrong order."], "caution": "The crystal's structure or ground state is in some doubt; see the notes after the results.", "values": {"mean_charges_e": {"Sr": 1.69, "Pa": 2.6, "Cl": -0.63}, "charges_of_unlike_sites_e": {"Cl1": -0.65, "Cl2": -0.55, "Cl3": -0.64}, "mean_basin_volumes_Å3": {"Sr": 19.6, "Pa": 18.8, "Cl": 32.2}}, "structure": {"cell": {"a": 11.777, "c": 13.391}, "sites": [["Sr", "4a", 0, 0, 0.25], ["Pa", "8h", 0.1658, 0.6658, 0], ["Cl", "4d", 0, 0.5, 0], ["Cl", "8h", 0.3137, 0.8137, 0], ["Cl", "32m", 0.0605, 0.2168, 0.3643]], "relaxed_in": "r²SCAN+rVV10", "starting_structure": "a calculated one from the Alexandria database"}, "ground_state": {"method": "r²SCAN+rVV10", "program": "our DFT code", "energy_above_hull_meV_per_atom": 88, "magnetic_order": "antiferromagnetic", "kind_of_order_is_decided_in_this_method": false}, "notes_on_the_results": {"notes": ["The basins leave out 11% of the cell, where the density is under 0.001 electrons per bohr³.", "The remaining notes are on the crystal's structure and ground state.", "The ground state's moments on protactinium are the spins alone, without the orbital moments that spin–orbit coupling brings. The real moments on protactinium, and their order, may be quite different, or they may vanish.", "The magnetic order is undecided, since the lowest states are too close to rank with confidence.", "The ground state's Fermi level lies less than 0.1 eV above a gap of about 2.5 eV, with 2 electrons between them for every 28 atoms, and less than 0.1 eV below a gap of about 0.9 eV, with 2 holes between them for every 28 atoms. r²SCAN puts the filled 5f levels of protactinium too high and the empty ones too low, which can close a gap. Such salts are usually insulators, so the real crystal may well have a gap."]}, "run_times": {"this_property": ["Our DFT code, r²SCAN+rVV10 single point with Bader charges (28 atoms, 5×5×5 k-mesh, spin-polarised): 6.0 min on 16 vCPUs (Intel Xeon)."]}}